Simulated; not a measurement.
{"material": "Im-3m Ta(110) on P6₃/mmc Zr₃Al₃C₅(0001)", "family": "joints between two conductors", "design": {"substrate": "Zr3Al3C5", "film": "Ta", "fit": 1}, "method": "One abrupt interface between two stoichiometric slabs in vacuum, at 0 K, with the film strained to the substrate. Indices are on the axes of each space group's standard setting. Each crystal was relaxed beforehand in r²SCAN+rVV10 in VASP. The learned potential PET-MAD ranked its faces and endings, and with D3 chose the arrangement, and but for magnetic metals and some other magnets set the film's thinning and inner displacements and each slab's far face, which DFT holds as they are. r²SCAN+rVV10 in our DFT code (PAW, 480 eV, dipole correction) relaxed up to 6 Å on each side of the interface, and the same atoms of each slab alone, for up to three pairs of endings. The values are those of the pair with the highest work of separation less the cost of its two cuts, which is the potential's less what the bare slabs gain in DFT.", "check_against_measurements": {"summary": "The works were compared with published values for 30 pairs. The 6 pairs of solid elements, whose values rest on estimated surface energies, were 0.27 J/m² off (root mean square), but the 24 of a metal on a carbide, nitride or boride, mostly measured as liquid drops and then raised by 28% (the median by which the solid metals' calculated surface energies exceed their liquids' measured surface tensions), were 1.3 J/m² too high on average, and their differences hardly beat predicting none (1.15 against 1.26 J/m²). The work functions of 41 faces, nearly all of elements, were 0.31 eV off, and 0.11 eV too low on average. Works between other compounds, and the distance, are unchecked. About a fifth of the library was added after this comparison: most of its magnets, ordered alloys and semimetals, every crystal of over 24 atoms, and those with Pr, Nd or a noble gas.", "properties": {"work of separation": {"bar": "missed, with an error in a change of 1.18 J/m², against a bar of 0.45 and 1.44 for predicting no change", "least_change_taken_as_resolved": "1.45 J/m²"}, "contact potential": {"bar": "missed, with an error in a change of 0.41 eV, against a bar of 0.30 and 0.82 for predicting no change", "least_change_taken_as_resolved": "0.45 eV"}}}, "warnings": ["Nothing tests how far the two crystals would react in time, or whether this interface could be grown. Other faces, endings or oxygen contents can give very different values."], "caution": "Some of these results are doubtful; see the notes after them.", "substrate": {"formula": "Zr3Al3C5", "space_group": "P6_3/mmc", "lattice_lengths_A": [3.344, 3.344, 27.586], "face": "(0001)", "cells_in_the_ending": 1, "outer_planes_before_relaxing": "Al, C at 0.7 Å, Zr at 2.3 Å", "on_the_relaxed_bare_face": "each element's outermost atom lies at a depth of 0.0 Å for Al, 0.5 Å for C and 2.2 Å for Zr", "bare_work_function_eV": 2.81}, "film": {"formula": "Ta", "space_group": "Im-3m", "lattice_lengths_A": [3.294, 3.294, 3.294], "face": "(110)", "cells_in_the_ending": 1, "outer_planes_before_relaxing": "Ta, Ta at 2.3 Å", "note": "The lattice lengths are the unstrained crystal's, and the bare levels the strained film's.", "bare_work_function_eV": 4.86}, "fit": "6 cells of Ta(110) on 5 of Zr₃Al₃C₅(0001), with [1-1-1] along [1-100], in 48.4 Å² and 85 atoms; the film is strained by +3.6% and +1.5% in the plane and −2.9% along its normal", "values": {"work_of_separation_J_per_m2": 3.29, "shortest_distance_across_A": 2.69, "contact_potential_eV": 2.05}, "standard_errors": {"work_of_separation_J_per_m2": 0.11, "contact_potential_eV": 0.82, "shortest_distance_across_A": 0.25}, "definitions": {"work_of_separation_J_per_m2": "The energy to part the interface into two relaxed slabs, with the film still strained.", "shortest_distance_across_A": "The shortest distance between an atom of the substrate and one of the film.", "contact_potential_eV": "The film's work function less the substrate's, on the bare faces that join.", "standard_errors": "Rough allowances for tied endings, a field in a slab, charge in r²SCAN's bands or a semimetal's gap on the k-mesh. They aren't statistical, and leave out the method's own error."}, "search": ["the learned potential PET-MAD, with D3's dispersion, relaxed 32 placings of 2 pairs of endings, and has a work of separation of 3.21 J/m² for this one", "Zr₃Al₃C₅ ends, before relaxing and in one cell of its face, in Al, C at 0.7 Å, Zr at 2.3 Å"], "other_endings": ["in the same DFT with Zr₃Al₃C₅ ending in AlC, Al at 2.0 Å, C at 2.7 Å, which ranks 0.24 J/m² behind: contact potential +0.40 eV and work of separation 3.07 J/m², with a bare work function of 4.46 eV for Zr₃Al₃C₅ and Ta–C nearest across (its joined cell's furthest atom, of Ta, moved 0.33 Å)", "another pair of endings ties with the first, in this ranking or in the potential's alone, so its values could have come first"], "bonding": "shortest distance across 2.69 Å (Ta–Al, the film's atom first); contacts within 1.17 times their covalent radii and 0.7 Å of both atoms' shortest: Ta–Al 28.9 per nm² at 2.69–3.19 Å", "structure": {"cell_A": [[0.0, 5.792, 0.0], [-8.361, -2.896, 0.0], [0.0, 0.0, 38.4]], "symbols": "Al C Al C Zr C Zr C Zr C Al Al C Al C Zr C Zr C Zr C Al Al C Al C Zr C Zr C Zr C Al Al C Al C Zr C Zr C Zr C Al Al C Al C Zr C Zr C Zr C Al Ta Ta Ta Ta Ta Ta Ta Ta Ta Ta Ta Ta Ta Ta Ta Ta Ta Ta Ta Ta Ta Ta Ta Ta Ta Ta Ta Ta Ta Ta", "substrate_atoms": 55, "positions_from_the_learned_potential_A": [[-6.69, -0.0, 7.48], [-5.02, 0.96, 7.68], [-5.01, 0.97, 9.64], [-6.69, 0.0, 10.53], [-6.69, 1.93, 11.95], [-5.02, 0.97, 13.2], [-6.69, -0.0, 14.61], [-6.7, 1.93, 15.97], [-5.02, 0.96, 17.27], [-6.7, -0.04, 18.68], [-6.68, 1.81, 19.56], [-3.35, -0.0, 7.48], [-1.68, 0.96, 7.68], [-1.67, 0.97, 9.64], [-3.34, 0.0, 10.53], [-3.34, 1.93, 11.95], [-1.67, 0.97, 13.2], [-3.35, 0.0, 14.6], [-3.34, 1.93, 15.97], [-1.7, 0.98, 17.27], [-3.33, 0.02, 18.69], [-3.37, 1.98, 19.54], [-5.02, 2.89, 7.48], [-3.35, 3.86, 7.68], [-3.34, 3.86, 9.64], [-5.02, 2.9, 10.53], [-5.02, -0.97, 11.95], [-3.34, 3.86, 13.2], [-5.02, 2.9, 14.61], [-5.02, -0.97, 15.97], [-3.33, 3.87, 17.28], [-5.03, 2.88, 18.74], [-4.99, -0.99, 19.55], [-0.0, 5.79, 7.48], [-6.69, -1.93, 7.68], [-6.69, -1.93, 9.64], [-8.36, -2.9, 10.53], [-8.36, -0.97, 11.95], [-6.69, -1.93, 13.2], [-8.36, -2.89, 14.62], [-0.01, 1.93, 15.98], [-6.69, -1.94, 17.31], [-8.31, 2.9, 18.88], [-0.08, 1.94, 19.55], [-1.68, 2.89, 7.48], [-0.0, 3.86, 7.68], [-8.36, 0.97, 9.64], [-1.67, 2.9, 10.53], [-1.67, 4.83, 11.95], [-8.36, 0.97, 13.2], [-1.67, 2.9, 14.61], [-1.67, 4.84, 15.97], [-8.36, 0.95, 17.28], [-1.69, 2.94, 18.72], [-1.63, 4.9, 19.57], [-2.42, 3.94, 30.92], [-1.02, 4.91, 28.79], [-2.42, 3.94, 26.48], [-1.01, 4.9, 24.15], [-2.48, 3.78, 21.99], [-2.42, 1.04, 30.92], [-1.02, 2.01, 28.79], [-2.42, 1.05, 26.48], [-1.03, 2.01, 24.17], [-2.45, 0.87, 22.0], [-7.99, 2.97, 30.92], [-6.6, -1.85, 28.79], [-7.99, 2.98, 26.48], [-6.65, -1.87, 24.2], [-8.06, -2.78, 21.72], [-5.21, 2.01, 30.92], [-3.81, 2.98, 28.79], [-5.2, 2.01, 26.48], [-3.81, 2.98, 24.21], [-5.17, 2.15, 21.91], [-7.99, 0.08, 30.92], [-6.6, 1.05, 28.79], [-7.99, 0.08, 26.48], [-6.6, 1.06, 24.2], [-7.92, 0.15, 22.01], [-5.21, -0.89, 30.92], [-3.81, 0.08, 28.79], [-5.2, -0.89, 26.48], [-3.77, 0.09, 24.27], [-5.18, -0.78, 22.26]], "relaxed_positions_A": [[-6.69, -0.0, 7.48], [-5.02, 0.96, 7.68], [-5.01, 0.97, 9.64], [-6.69, 0.0, 10.53], [-6.69, 1.93, 11.95], [-5.02, 0.97, 13.2], [-6.69, -0.0, 14.59], [-6.69, 1.93, 15.98], [-5.0, 0.95, 17.26], [-6.73, -0.03, 18.8], [-6.7, 1.88, 19.51], [-3.35, -0.0, 7.48], [-1.68, 0.96, 7.68], [-1.67, 0.97, 9.64], [-3.34, 0.0, 10.53], [-3.34, 1.93, 11.95], [-1.67, 0.97, 13.2], [-3.35, -0.0, 14.59], [-3.34, 1.93, 15.98], [-1.68, 0.97, 17.22], [-3.32, 0.0, 18.74], [-3.31, 1.94, 19.53], [-5.02, 2.89, 7.48], [-3.35, 3.86, 7.68], [-3.34, 3.86, 9.64], [-5.02, 2.9, 10.53], [-5.02, -0.97, 11.95], [-3.34, 3.86, 13.2], [-5.02, 2.89, 14.6], [-5.01, -0.97, 15.99], [-3.34, 3.87, 17.27], [-5.02, 2.85, 18.82], [-5.04, -0.99, 19.59], [-0.0, 5.79, 7.48], [-6.69, -1.93, 7.68], [-6.69, -1.93, 9.64], [-8.36, -2.9, 10.53], [-8.36, -0.97, 11.95], [-6.69, -1.93, 13.2], [-8.36, -2.9, 14.59], [0.0, 1.93, 15.98], [-6.69, -1.93, 17.26], [-8.33, 2.9, 18.76], [-0.08, 1.9, 19.53], [-1.68, 2.89, 7.48], [-0.0, 3.86, 7.68], [-8.36, 0.97, 9.64], [-1.67, 2.9, 10.53], [-1.67, 4.83, 11.95], [-8.36, 0.97, 13.2], [-1.68, 2.89, 14.59], [-1.67, 4.83, 15.98], [-8.35, 0.96, 17.24], [-1.69, 2.94, 18.79], [-1.62, 4.88, 19.52], [-2.08, 3.88, 30.79], [-0.68, 4.85, 28.66], [-2.07, 3.88, 26.35], [-0.67, 4.75, 24.06], [-1.69, 3.2, 21.7], [-2.08, 0.98, 30.79], [-0.68, 1.95, 28.66], [-2.07, 0.99, 26.35], [-0.67, 1.88, 23.98], [-2.47, 0.51, 21.82], [-7.65, 2.92, 30.79], [-6.25, -1.91, 28.66], [-7.65, 2.92, 26.35], [-6.34, -1.94, 24.06], [-8.05, -2.87, 21.72], [-4.86, 1.95, 30.79], [-3.47, 2.92, 28.66], [-4.86, 1.95, 26.35], [-3.45, 2.92, 24.04], [-5.02, 2.12, 21.78], [-7.65, 0.02, 30.79], [-6.25, 0.99, 28.66], [-7.65, 0.02, 26.35], [-6.29, 1.01, 24.12], [-7.22, -0.02, 21.71], [-4.86, -0.95, 30.79], [-3.47, 0.02, 28.66], [-4.86, -0.94, 26.35], [-3.42, 0.08, 24.3], [-4.67, -0.88, 22.26]], "largest_force_eV_per_A": 0.089}, "notes_on_the_results": {"warnings": ["Zr₃Al₃C₅ has few states at its Fermi level, which its faces, strain or doping can therefore move, and it's calculated without spin–orbit coupling."]}, "run_times": ["structure search with the learned potential PET-MAD and D3 (85 atoms): 172 s on 16 vCPUs (AMD EPYC).", "r²SCAN+rVV10 relaxation of a slab in our DFT code, 5 runs (30 to 85 atoms): 29 to 403 s each on 16 vCPUs (AMD EPYC, Intel Xeon).", "r²SCAN+rVV10 single point of a slab in our DFT code, 2 runs (85 atoms): 178 to 229 s each on 60 vCPUs (AMD EPYC).", "r²SCAN+rVV10 single point of a slab in our DFT code, 3 runs (30 to 55 atoms): 130 to 143 s each on 16 vCPUs (AMD EPYC)."]}